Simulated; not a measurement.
{"series": "The ions of Mn(MeCp)(CO)ₙ, in the gas", "what_changes": "the number of CO ligands, n", "about": "These values are gathered from the members' own records, and the series may have further members that aren't given here. A pair of members is compared in the methods that have both. The methods disagree on it if two put it in opposite orders, each by more than any stated margin, and it's otherwise too close to tell if one is within that margin. Signs are counted likewise. A percentage is null where the mean size is within the margin. Agreement between methods doesn't show that they're right.", "quantities": [{"quantity": "the vertical ionisation energy, in eV", "methods_and_checks": ["Single points in PySCF, in a triple-zeta basis with diffuse functions (quadruple zeta for CCSD(T)), on ωB97X-D3(BJ) structures, with a shared spin–orbit shift and, unless the value is vertical, zero-point energy. A member may never have been made. The check that follows covers only the members that are marked as within it. On 24 measured vertical ionisation energies of transition metals' compounds (d⁰ and d¹⁰ halides and oxides, metallocenes and two carbonyls), ωB97M-V is off by a mean of 0.22 eV (2.3%), which passes the limit of 5% that was set beforehand, as do its trends."], "members": [{"member": "Mn(MeCp)", "note": "It's within the check.", "ωB97M-V": 6.69, "PBE0-D3(BJ)": 6.79, "r²SCAN-D4": 6.94, "B2GP-PLYP-D3(BJ)": 6.81, "CCSD(T)": 6.95}, {"member": "Mn(MeCp)(CO)", "note": "In the reference determinant of CCSD(T), Mn(MeCp)(CO) is a mixture of spins (⟨S²⟩ is 6.59, against 6.00 for a pure quintet), which makes CCSD(T) and B2GP-PLYP-D3(BJ) less sure.", "ωB97M-V": 6.46, "PBE0-D3(BJ)": 6.45, "r²SCAN-D4": 6.53, "B2GP-PLYP-D3(BJ)": 6.14, "CCSD(T)": 6.34}, {"member": "Mn(MeCp)(CO)2", "note": "The methods disagree on the spin of Mn(MeCp)(CO)2: the singlet is lower in B2GP-PLYP-D3(BJ), by up to 0.26 eV. The relaxed Mn(MeCp)(CO)2 is taken as the triplet in every method. In the reference determinant of B2GP-PLYP-D3(BJ), Mn(MeCp)(CO)2 is a mixture of spins (⟨S²⟩ is 2.27, against 2.00 for a pure triplet), which makes B2GP-PLYP-D3(BJ) less sure.", "ωB97M-V": 6.77, "PBE0-D3(BJ)": 6.82, "r²SCAN-D4": 7.1, "B2GP-PLYP-D3(BJ)": 7.0}, {"member": "Mn(MeCp)(CO)3", "note": "The double hybrid lies 0.66 eV outside the other functionals' range for this value. Either side may be wrong, as where one determinant describes a species badly.", "ωB97M-V": 7.72, "PBE0-D3(BJ)": 7.81, "r²SCAN-D4": 7.97, "B2GP-PLYP-D3(BJ)": 8.64}], "agreement": {"margin": 0.05, "all methods": {"on_each_member's_sign": {"agree": 4, "disagree": 0}, "on_each_pair's_order": {"agree": 5, "disagree": 0, "too_close_to_tell": 1}}, "PBE0-D3(BJ) against ωB97M-V": {"on_each_member's_sign": {"agree": 4, "disagree": 0}, "on_each_pair's_order": {"agree": 5, "disagree": 0, "too_close_to_tell": 1}, "mean_difference": 0.0575, "mean_absolute_difference_as_percent_of_the_mean_size": 0.9, "mean_absolute_difference_in_changes_between_members_as_percent_of_their_mean_size": 9.6}, "r²SCAN-D4 against ωB97M-V": {"on_each_member's_sign": {"agree": 4, "disagree": 0}, "on_each_pair's_order": {"agree": 6, "disagree": 0}, "mean_difference": 0.225, "mean_absolute_difference_as_percent_of_the_mean_size": 3.3, "mean_absolute_difference_in_changes_between_members_as_percent_of_their_mean_size": 20.2}, "B2GP-PLYP-D3(BJ) against ωB97M-V": {"on_each_member's_sign": {"agree": 4, "disagree": 0}, "on_each_pair's_order": {"agree": 6, "disagree": 0}, "mean_difference": 0.238, "mean_absolute_difference_as_percent_of_the_mean_size": 5.8, "mean_absolute_difference_in_changes_between_members_as_percent_of_their_mean_size": 99.2}, "CCSD(T) against ωB97M-V": {"on_each_member's_sign": {"agree": 2, "disagree": 0}, "on_each_pair's_order": {"agree": 1, "disagree": 0}, "mean_difference": 0.07, "mean_absolute_difference_as_percent_of_the_mean_size": 2.9, "mean_absolute_difference_in_changes_between_members_as_percent_of_their_mean_size": 165.2}}}, {"quantity": "the adiabatic ionisation energy, in eV", "methods_and_checks": ["Single points in PySCF, in a triple-zeta basis with diffuse functions (quadruple zeta for CCSD(T)), on ωB97X-D3(BJ) structures, with a shared spin–orbit shift and, unless the value is vertical, zero-point energy. A member may never have been made. Each ion has the lowest form that any start reached. Other isomers weren't searched for, and may lie lower. The check that follows covers only the members that are marked as within it. On 23 measured adiabatic ionisation energies of transition metals' compounds (small oxides, carbonyls, Cp compounds and three monofluorides), ωB97M-V is off by a mean of 0.22 eV (2.9%), which passes the limit of 5% that was set beforehand, as do its trends."], "members": [{"member": "Mn(MeCp)", "note": "It's within the check.", "ωB97M-V": 6.5, "PBE0-D3(BJ)": 6.6, "r²SCAN-D4": 6.74, "B2GP-PLYP-D3(BJ)": 6.64, "CCSD(T)": 6.72}, {"member": "Mn(MeCp)(CO)", "note": "It's within the check. In the reference determinant of CCSD(T), Mn(MeCp)(CO) is a mixture of spins (⟨S²⟩ is 6.59, against 6.00 for a pure quintet), which makes CCSD(T) and B2GP-PLYP-D3(BJ) less sure.", "ωB97M-V": 6.01, "PBE0-D3(BJ)": 6.1, "r²SCAN-D4": 6.33, "B2GP-PLYP-D3(BJ)": 5.73, "CCSD(T)": 5.94}, {"member": "Mn(MeCp)(CO)2", "note": "It's within the check. The methods disagree on the spin of Mn(MeCp)(CO)2: the singlet is lower in B2GP-PLYP-D3(BJ), by up to 0.26 eV. The relaxed Mn(MeCp)(CO)2 is taken as the triplet in every method. In the reference determinant of B2GP-PLYP-D3(BJ), Mn(MeCp)(CO)2 is a mixture of spins (⟨S²⟩ is 2.27, against 2.00 for a pure triplet), which makes B2GP-PLYP-D3(BJ) less sure.", "ωB97M-V": 6.45, "PBE0-D3(BJ)": 6.62, "r²SCAN-D4": 7.01, "B2GP-PLYP-D3(BJ)": 6.85}, {"member": "Mn(MeCp)(CO)3", "note": "It's within the check. The double hybrid lies 0.86 eV outside the other functionals' range for this value. Either side may be wrong, as where one determinant describes a species badly.", "ωB97M-V": 7.25, "PBE0-D3(BJ)": 7.49, "r²SCAN-D4": 7.77, "B2GP-PLYP-D3(BJ)": 8.63}], "agreement": {"margin": 0.05, "all methods": {"on_each_member's_sign": {"agree": 4, "disagree": 0}, "on_each_pair's_order": {"agree": 5, "disagree": 0, "too_close_to_tell": 1}}, "PBE0-D3(BJ) against ωB97M-V": {"on_each_member's_sign": {"agree": 4, "disagree": 0}, "on_each_pair's_order": {"agree": 5, "disagree": 0, "too_close_to_tell": 1}, "mean_difference": 0.15, "mean_absolute_difference_as_percent_of_the_mean_size": 2.3, "mean_absolute_difference_in_changes_between_members_as_percent_of_their_mean_size": 13.8}, "r²SCAN-D4 against ωB97M-V": {"on_each_member's_sign": {"agree": 4, "disagree": 0}, "on_each_pair's_order": {"agree": 5, "disagree": 0, "too_close_to_tell": 1}, "mean_difference": 0.41, "mean_absolute_difference_as_percent_of_the_mean_size": 6.3, "mean_absolute_difference_in_changes_between_members_as_percent_of_their_mean_size": 30.8}, "B2GP-PLYP-D3(BJ) against ωB97M-V": {"on_each_member's_sign": {"agree": 4, "disagree": 0}, "on_each_pair's_order": {"agree": 5, "disagree": 0, "too_close_to_tell": 1}, "mean_difference": 0.41, "mean_absolute_difference_as_percent_of_the_mean_size": 8.4, "mean_absolute_difference_in_changes_between_members_as_percent_of_their_mean_size": 139.0}, "CCSD(T) against ωB97M-V": {"on_each_member's_sign": {"agree": 2, "disagree": 0}, "on_each_pair's_order": {"agree": 1, "disagree": 0}, "mean_difference": 0.075, "mean_absolute_difference_as_percent_of_the_mean_size": 2.3, "mean_absolute_difference_in_changes_between_members_as_percent_of_their_mean_size": 59.2}}}, {"quantity": "the adiabatic electron affinity, in eV", "methods_and_checks": ["Single points in PySCF, in a triple-zeta basis with diffuse functions (quadruple zeta for CCSD(T)), on ωB97X-D3(BJ) structures, with a shared spin–orbit shift and, unless the value is vertical, zero-point energy. A member may never have been made. Each ion has the lowest form that any start reached. Other isomers weren't searched for, and may lie lower. The check that follows covers only the members that are marked as within it. On 36 measured adiabatic electron affinities of transition metals' compounds (mostly oxides and carbonyls, with only two halides), ωB97M-V is off by a mean of 0.20 eV (9.8%), which passes the limit of 12% that was set beforehand, as do its trends."], "members": [{"member": "Mn(MeCp)", "ωB97M-V": 0.76, "PBE0-D3(BJ)": 0.52, "r²SCAN-D4": 0.3, "B2GP-PLYP-D3(BJ)": 0.76, "CCSD(T)": 0.62}, {"member": "Mn(MeCp)(CO)", "note": "In the reference determinant of CCSD(T), Mn(MeCp)(CO) is a mixture of spins (⟨S²⟩ is 6.59, against 6.00 for a pure quintet), which makes CCSD(T) and B2GP-PLYP-D3(BJ) less sure. In ωB97M-V, Mn(MeCp)(CO)⁻ is a mixture of spins (⟨S²⟩ is 4.38, against 3.75 for a pure quartet), and no energy is corrected for that.", "ωB97M-V": 0.49, "PBE0-D3(BJ)": 0.59, "r²SCAN-D4": 0.86, "B2GP-PLYP-D3(BJ)": 0.47, "CCSD(T)": 0.67}, {"member": "Mn(MeCp)(CO)2", "note": "The methods disagree on the spin of Mn(MeCp)(CO)2: the singlet is lower in B2GP-PLYP-D3(BJ), by up to 0.26 eV. The relaxed Mn(MeCp)(CO)2 is taken as the triplet in every method. In the reference determinant of B2GP-PLYP-D3(BJ), Mn(MeCp)(CO)2 is a mixture of spins (⟨S²⟩ is 2.27, against 2.00 for a pure triplet), which makes B2GP-PLYP-D3(BJ) less sure. Its own record has more doubts.", "ωB97M-V": 1.17, "PBE0-D3(BJ)": 1.28, "r²SCAN-D4": 1.57, "B2GP-PLYP-D3(BJ)": 0.93}, {"member": "Mn(MeCp)(CO)3", "note": "In ωB97M-V the anion lies above the neutral and a free electron, so it's at best metastable. The double hybrid lies 1.25 eV outside the other functionals' range for this value. Either side may be wrong, as where one determinant describes a species badly. In the reference determinant of B2GP-PLYP-D3(BJ), Mn(MeCp)(CO)3⁻ is a mixture of spins (⟨S²⟩ is 1.67, against 0.75 for a pure doublet), which makes B2GP-PLYP-D3(BJ) less sure. Its own record has more doubts.", "B2GP-PLYP-D3(BJ)": -1.41}]}, {"quantity": "the peak of the total cross section for ionisation by electrons, in Å²", "methods_and_checks": ["The binary-encounter-Bethe (BEB) model, on PySCF's Hartree–Fock orbitals with its threshold moved to DFT's ionisation energy, or on G₀W₀'s levels from ωB97X-D3(BJ). Both have core potentials beyond Ne. On 1 measured peak cross section of a transition metal's compound, BEB on Hartree–Fock's levels is off by 0.30 Å² (2.0%), but that is too few to judge."], "members": [{"member": "Mn(MeCp)", "BEB on Hartree–Fock's levels": 17.1, "BEB on G₀W₀'s levels": 18.8}, {"member": "Mn(MeCp)(CO)", "note": "In the reference determinant of CCSD(T), Mn(MeCp)(CO) is a mixture of spins (⟨S²⟩ is 6.59, against 6.00 for a pure quintet), which makes CCSD(T) and B2GP-PLYP-D3(BJ) less sure.", "BEB on Hartree–Fock's levels": 18.7, "BEB on G₀W₀'s levels": 22.0}, {"member": "Mn(MeCp)(CO)2", "note": "The methods disagree on the spin of Mn(MeCp)(CO)2: the singlet is lower in B2GP-PLYP-D3(BJ), by up to 0.26 eV. The relaxed Mn(MeCp)(CO)2 is taken as the triplet in every method. In the reference determinant of B2GP-PLYP-D3(BJ), Mn(MeCp)(CO)2 is a mixture of spins (⟨S²⟩ is 2.27, against 2.00 for a pure triplet), which makes B2GP-PLYP-D3(BJ) less sure.", "BEB on Hartree–Fock's levels": 21.1, "BEB on G₀W₀'s levels": 25.1}, {"member": "Mn(MeCp)(CO)3", "BEB on Hartree–Fock's levels": 23.9, "BEB on G₀W₀'s levels": 27.3}], "agreement": {"BEB on G₀W₀'s levels against BEB on Hartree–Fock's levels": {"on_each_member's_sign": {"agree": 4, "disagree": 0}, "on_each_pair's_order": {"agree": 6, "disagree": 0}, "mean_difference": 3.1, "mean_absolute_difference_as_percent_of_the_mean_size": 15.3, "mean_absolute_difference_in_changes_between_members_as_percent_of_their_mean_size": 30.7}}}, {"quantity": "the mean static electronic polarisability, in Å³", "methods_and_checks": ["ωB97M-V without its VV10 term, in PySCF, with all electrons in x2c-TZVPPall and diffuse functions. The polarisability is the electronic part alone, from the dipole in small static fields. The check that follows covers only the members that are marked as within it. On 16 measured polarisabilities (of hydrides, halides, three metallocenes and OsO4), ωB97M-V is off by a mean of 0.31 Å³ (3.6%), which passes the limit of 6% that was set beforehand, as do its trends."], "members": [{"member": "Mn(MeCp)", "ωB97M-V": 16.4}, {"member": "Mn(MeCp)(CO)", "note": "In the reference determinant of CCSD(T), Mn(MeCp)(CO) is a mixture of spins (⟨S²⟩ is 6.59, against 6.00 for a pure quintet), which makes CCSD(T) and B2GP-PLYP-D3(BJ) less sure.", "ωB97M-V": 18.0}, {"member": "Mn(MeCp)(CO)2", "note": "The methods disagree on the spin of Mn(MeCp)(CO)2: the singlet is lower in B2GP-PLYP-D3(BJ), by up to 0.26 eV. The relaxed Mn(MeCp)(CO)2 is taken as the triplet in every method. In the reference determinant of B2GP-PLYP-D3(BJ), Mn(MeCp)(CO)2 is a mixture of spins (⟨S²⟩ is 2.27, against 2.00 for a pure triplet), which makes B2GP-PLYP-D3(BJ) less sure.", "ωB97M-V": 19.0}, {"member": "Mn(MeCp)(CO)3", "ωB97M-V": 19.7}]}]}